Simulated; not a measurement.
{"formula": "CuZn3", "space_group": "P6_3/mmc", "property": "orbital make-up of the electronic states", "method": {"name": "r²SCAN, with Löwdin's projections of the states", "program": "our DFT code", "known_error": "In our tests on 61 crystals, our DFT code and VASP agreed within 0.05 eV on a centre and 1 point on a share nine times in ten, but another choice of orbitals often changes a share by 10 to 60% of itself, and typically moves a centre by 0.1 eV, or by 0.3 for an early metal's d and 0.7 for a metal's p."}, "notes": ["Our DFT code projects the states on free atoms' orbitals, made orthogonal by Löwdin's method, and our own script averages over energy, so counts and shares are approximate.", "A shell's centre is the mean energy of the middle 80% of its filled states, over all its element's atoms, and its marks are the means around their 10% and 90% points. Its count includes its share of the bonds, so a formally empty shell has one too.", "In our tests against measurement (in arXiv:1505.05245 and arXiv:2007.11150), r²SCAN put the d states of Zn and Cd 1.6 to 3.2 eV too high.", "Energies are from the Fermi level, and states are counted down to −12 eV, or −17 for Zn 3d. A shell may have gaps between its marks, so its centre is a mean and needn't be a level. Weight in a distant band can pull a mark far out, and the centre too.", "Densities of states are of both spins, and are converged to about 5%, except beside narrow peaks and in dips. Those at the Fermi level are averaged over about 0.1 eV, so beside a steep edge they take in its tail."], "caution": "Some of these results are doubtful; see the notes after them.", "structure": {"cell": {"a": 5.34, "c": 4.251}, "sites": [["Cu", "2c", "1/3", "2/3", 0.25], ["Zn", "6h", 0.8307, 0.6614, 0.25]], "relaxed_in": "r²SCAN", "starting_structure": "a calculated one from the Materials Project"}, "values": {"filled_shells": {"Cu 3d": {"electrons_per_atom": 9.8, "centre_eV": -3.51, "lower_mark_eV": -4.5, "upper_mark_eV": -2.7}, "Zn 3d": {"electrons_per_atom": 10.0, "centre_eV": -7.92, "lower_mark_eV": -8.6, "upper_mark_eV": -7.3}}, "states_at_the_fermi_level_per_eV_per_atom": 0.2, "mean_states_per_eV_per_atom_in_ranges_from_the_fermi_level": {"−1.5 to 0 eV": 0.28, "−0.3 to 0 eV": 0.23, "0 to 0.3 eV": 0.2, "0 to 1.5 eV": 0.17}, "shares_at_the_fermi_level_percent": {"Cu 3d": 7, "Zn 3d": 2, "the rest": 91}, "states_at_the_fermi_level_per_eV_per_atom_of_its_element": {"Cu 3d": 0.058, "Zn 3d": 0.005}}, "ground_state": {"method": "r²SCAN", "program": "our DFT code", "energy_above_hull_meV_per_atom": 0, "magnetic_order": "none"}, "notes_on_the_results": {"notes": ["Within 1.5 eV of the Fermi level the density of states, per eV and atom and averaged over about 0.1 eV, is highest (0.34) at −1.40 eV. Within 1.5 eV of the Fermi level it is lowest (0.12) at +1.20 eV.", "The rest of the states lies in shells that aren't named, such as most elements' outer s, or in no orbital, as between the atoms. At the Fermi level it is so large that the named shells are a poor description. Most metals' empty p shells aren't projected on, so their neighbours' counts and shares take in part of that weight."]}, "run_times": {"this_property": ["Our DFT code, r²SCAN single point with density of states (8 atoms, 8×8×8 k-mesh, 3,136-point k-mesh for the density of states): 36 s on 4 vCPUs (AMD EPYC)."]}}